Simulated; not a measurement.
{"formula": "CdP2", "space_group": "P4_32_12", "property": "the electronic and static permittivities, Born charges and optical vibrations at Γ", "method": {"name": "the dielectric response, starting from the crystal as relaxed in revPBE", "program": "our DFT code", "run_in": "revPBE", "as_run": ["Our DFT code calculated the response to a field and the vibrations at Γ by perturbation theory in revPBE, for the relaxed crystal."], "by_quantity": ["birefringence: revPBE, of the electrons alone, at long wavelengths; in size", "refractive index: revPBE, of the electrons alone, at long wavelengths"], "in_general": "Perturbation theory gives the electronic permittivity and, except in most magnets, the Born charges. Where it can't take the ground state's functional, another stands in. Harmonic vibrations give the ions' part. Against measurements, r²SCAN's electronic permittivity was typically 5% off (HSE06's 2%), at worst 31% high or 66% low, and the top frequency 3%. Across 120 crystals, r²SCAN's static permittivity was typically 4% off below 20, and 21% above. Our DFT code gives the electrons' response and force constants. A repeat uses VASP. Our own scripts take slopes where runs give only forces or Berry phases, impose symmetry and sum rules, find the modes, and apply Gonze and Lee's formulas."}, "notes": ["Our DFT code calculated the response to a field and the vibrations at Γ by perturbation theory in revPBE, for the relaxed crystal."], "values": {"electronic_permittivity": 9.69, "static_permittivity": 12.0, "refractive_index": 3.113, "birefringence": 0.099, "lowest_optical_vibration_at_Γ_in_cm⁻¹": 39, "highest_vibration_at_Γ_without_the_longitudinal_shift_in_cm⁻¹": 444, "highest_vibration_at_Γ_with_the_longitudinal_shift_in_cm⁻¹": 445}, "structure": {"cell": {"a": 5.409, "c": 20.122}, "sites": [["Cd", "8b", 0.1285, 0.3466, 0.2013], ["P", "8b", 0.0189, 0.0255, 0.626], ["P", "8b", 0.192, 0.7124, 0.4345]], "relaxed_in": "revPBE", "starting_structure": "a calculated one from the Materials Project"}, "notes_on_the_results": {"notes": ["Electronic permittivity ε∞, with the ions held: 9.90 in the plane of a and b and 9.28 along c, with a mean of 9.69. Well below the gap and above the vibrations, the mean gives a refractive index of 3.113, and the birefringence is 0.099, with the lower index for a field along c.", "Born charges in e, as means over directions: Cd +1.94 (principal values +1.49, +1.95 and +2.39), P1 −1.05 (principal values −1.50, −1.33 and −0.32), P2 −0.90 (principal values −1.40, −1.22 and −0.06).", "Static permittivity, with the ions free and the cell held: 12.1 in the plane of a and b and 11.7 along c, with a mean of 12.0. Of the 2.29 that the ions add to the mean, 0.77 comes from the vibration at 167 cm⁻¹ (kinetic energy 65% P and 35% Cd), 0.64 from that at 184 cm⁻¹ (64% P and 36% Cd) and 0.26 from that at 113 cm⁻¹ (81% P and 19% Cd). The polar vibrations' mean frequency, weighted by what each adds and taken over inverse squares, is 159 cm⁻¹. That leaves out those under 76 cm⁻¹, which together add only 0.06.", "Optical vibrations at Γ, without the longitudinal shift, run from 39 to 444 cm⁻¹, and number 69. The lowest one's kinetic energy is 70% Cd and 30% P, and the highest one's 100% P. With the field that a long polar wave brings, the highest frequency in any direction is 445 cm⁻¹."]}, "run_times": {"this_calculation": ["Our DFT code, revPBE DFPT Γ-point phonons, permittivity and Born charges with their ground state (24 atoms, 32 k-points, 576-point k-mesh for the field's response in a reduced basis): 6.7 min on 16 vCPUs (AMD EPYC)."]}}